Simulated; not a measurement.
{"formula": "La5AgTe4", "space_group": "Immm", "property": "relaxed structure and formation energy", "method": {"name": "r²SCAN+rVV10", "program": "dft", "known_error": "On compounds with a large volume per atom in our tests, it missed measured formation enthalpies by 0.06 eV per atom and volumes by 1.7% on average. Its competing phases and elements may have used any of our builds. Put on one zero, their energies agreed within 0.13 meV per atom in nine of ten, but about one magnetic run in fifty ended in another state."}, "notes": ["A learned potential took the relaxation's first steps, and DFT finished it. No distortion of lower symmetry was looked for, except any that an order of spins or orbitals brings, so the crystal may be unstable against one.", "The values with spin–orbit coupling rest on a further run, with no atom moved. All the others leave it out.", "The hull is built from a list of measured and predicted phases of these elements, in the same method. Most of those were relaxed by a learned potential and then loosely by DFT, which in a few left the potential's cell as it was.", "In our tests the cohesive energies of 22 transition metals missed by 0.4 eV per atom on average, and a compound carries its elements' errors in proportion.", "The states at the Fermi level are averaged over about 0.1 eV.", "A label such as La1 counts that element's sites, in the structure's order.", "The formation energy is relative to fcc Ag, double hcp La and trigonal Te.", "Our list of phases has no other structure of this formula, so none was compared."], "structure": {"cell": {"a": 4.481, "b": 6.468, "c": 22.946}, "sites": [["Ag", "2a", 0, 0, 0], ["La", "2d", 0.5, 0, 0.5], ["La", "4j", 0.5, 0, 0.0948], ["La", "4j", 0.5, 0, 0.3001], ["Te", "4i", 0, 0, 0.1979], ["Te", "4i", 0, 0, 0.3992]], "relaxed_in": "r²SCAN+rVV10", "before_relaxation": {"source": "a calculated one from the Alexandria database", "space_group": "Immm", "cell": {"a": 4.506, "b": 6.482, "c": 23.017}, "sites": [["Ag", "2a", 0, 0, 0], ["La", "2d", 0.5, 0, 0.5], ["La", "4j", 0.5, 0, 0.0968], ["La", "4j", 0.5, 0, 0.3004], ["Te", "4i", 0, 0, 0.1986], ["Te", "4i", 0, 0, 0.3998]]}}, "values": {"formation_energy_eV_per_atom": -1.491, "energy_above_hull_meV_per_atom": 31, "cohesive_energy_eV_per_atom": 4.92, "band_gap_eV": 0.0, "states_at_fermi_level_per_eV_per_atom": 0.64, "unenhanced_sommerfeld_coefficient_mJ_per_K2_per_mol_of_atoms": 1.5, "density_g_per_cm3": 6.56, "volume_Å3_per_atom": 33.25, "magnetic_order": "none", "formation_energy_with_spin_orbit_eV_per_atom": -1.487, "band_gap_with_spin_orbit_eV": 0.0, "states_at_fermi_level_with_spin_orbit_per_eV_per_atom": 0.64, "dimensions_of_bonding": 3, "is_polar": false, "nearest_neighbours_Å": {"Ag–La": 3.12, "La–Te": 3.19}, "neighbours": {"Ag": "6 La (4 at 3.12 and 2 at 3.23 Å) [octahedron]", "La1": "4 Te at 3.22 Å and 2 Ag at 3.23 Å", "La2": "2 Ag at 3.12 Å and 4 Te (2 at 3.24 and 2 at 3.26 Å)", "La3": "6 Te (2 at 3.19, 2 at 3.23 and 2 at 3.24 Å) [LaTe₆ octahedron]", "Te1": "6 La (2 at 3.23, 2 at 3.24 and 2 at 3.26 Å)", "Te2": "6 La (2 at 3.19, 2 at 3.22 and 2 at 3.24 Å)"}, "lowest_mixture_of_other_formulas": [{"formula": "LaTe", "space_group": "Fm-3m", "share_of_atoms": 0.8, "formation_energy_eV_per_atom": -1.842, "structure_is_from": "the Materials Project"}, {"formula": "LaAg", "space_group": "Pm-3m", "share_of_atoms": 0.2, "formation_energy_eV_per_atom": -0.242, "structure_is_from": "the Materials Project"}], "energy_above_that_mixture_meV_per_atom": 31}, "notes_on_the_results": {"notes": ["Through its 4 Te, La1 shares edges with 4 La, and corners with 12 La (La–Te–La 88 to 180°). Through its 4 Te, La2 shares edges with 5 La, and corners with 10 La (La–Te–La 87 to 180°). Through its 6 Te, La3 shares edges with 12 La, and corners with 6 La (La–Te–La 178 to 180°). That count leaves out Ag.", "The relaxed crystal is itself among the listed phases, one from Alexandria.", "No lower state came from starting with parallel or opposed spins."]}, "run_times": {"relaxation_and_ground_state": ["The learned potential PET-MAD, first guess at the structure, which DFT may not use (10 atoms): 12 s on 4 vCPUs (AMD EPYC).", "r²SCAN+rVV10 single point, 10 runs: from 11 s to 86 s (both of those: 10 atoms, 96 k-points, spin-polarised, light settings) on 4 vCPUs, summing to 7.2 min.", "r²SCAN+rVV10 single point, 2 runs (20 atoms, 60 k-points, spin-polarised, light settings): 5 to 6 s each on one H100 GPU.", "r²SCAN+rVV10 relaxation (10 atoms, 120 k-points, 5 steps): 36 s on 4 vCPUs (Intel Xeon 6975P-C).", "r²SCAN+rVV10 single point with band energies (10 atoms, 200 k-points, bands at 120 k-points): 65 s on 4 vCPUs (Intel Xeon 6975P-C).", "r²SCAN+rVV10 single point with density of states (10 atoms, 64 k-points, 512-point k-mesh for the density of states): 24 s on 4 vCPUs (AMD EPYC).", "r²SCAN+rVV10+SOC single point with density of states (10 atoms, 64 k-points, 512-point k-mesh for the density of states): 34 s on 16 vCPUs (AMD EPYC).", "Together these used 47 vCPU-minutes and 11 s of an H100."]}}